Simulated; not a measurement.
{"formula": "Ge3TeSe2", "space_group": "P2_1/m", "property": "Seebeck coefficient against doping and temperature", "of": {"carriers": "electrons"}, "method": {"name": "Boltzmann equation at a constant relaxation time, on r²SCAN's bands with spin–orbit coupling and without rVV10", "program": "The DFT code and BoltzTraP2 26.3.1", "known_error": "In our tests on 18 doped crystals with gaps under 1 eV in r²SCAN, it missed 76 measured coefficients by 24 μV/K in the median, and nine in ten by under 100. Our checks add no k-points between the lines that a note describes, so a value can occasionally be off by several times what they show, above all where many bands cross near an edge, as in a supercell."}, "notes": ["The undoped values hang on the gap, and the coefficient above all on the assumption that electrons and holes have the same relaxation time.", "Each mass is that of one parabolic band with as many electrons and the same conductivity or Seebeck coefficient. Those are of the electrons alone, and count the undoped crystal's own among them.", "The values without an axis are for grains of all orientations side by side. In so low a symmetry the axes are the conductivity's principal ones, which are found anew at each doping and temperature.", "While one sign of carrier conducts, the coefficient depends on how the relaxation time changes with energy, and not on its length. The second set of values has scattering in proportion to the density of states, which in doped crystals missed measurements by more, nearly always falling short, and sometimes had the wrong sign.", "Doping only moves the Fermi level in the static crystal's bands, which is crude at 10²¹ per cm³. Phonon drag and polarons are left out, and whether the crystal can be so doped or so heated isn't calculated."], "caution": "Some of these results are doubtful; see the notes after them.", "structure": {"cell": {"a": 6.045, "b": 3.93, "c": 12.611, "beta": 96.72}, "sites": [["Ge", "2e", 0.1502, 0.25, 0.156], ["Ge", "2e", 0.2141, 0.25, 0.5104], ["Ge", "2e", 0.3569, 0.25, 0.838], ["Te", "2e", 0.5564, 0.25, 0.3721], ["Se", "2e", 0.7632, 0.25, 0.0467], ["Se", "2e", 0.9708, 0.25, 0.7276]], "relaxed_in": "r²SCAN+rVV10", "starting_structure": "a calculated one from the Alexandria database"}, "values": {"net_doping_per_cm3": [1e+18, 1e+19, 1e+20, 1e+21], "seebeck_coefficient_microvolt_per_K": {"300 K": [-399, -219, -74, -59], "600 K": [-174, -259, -148, -95], "900 K": [-131, -176, -212, -122]}, "seebeck_coefficient_with_scattering_by_density_of_states_microvolt_per_K": {"300 K": [-354, -173, -36, 11], "600 K": [-194, -214, -76, 12], "900 K": [-100, -127, -111, -5]}, "seebeck_coefficient_by_axis_microvolt_per_K": {"best conducting": {"300 K": [-405, -223, -70, -62], "600 K": [-174, -254, -133, -97], "900 K": [-95, -142, -227, -124]}, "second": {"300 K": [-392, -223, -90, -41], "600 K": [-118, -256, -167, -71], "900 K": [-111, -164, -184, -99]}, "third": {"300 K": [-395, -205, -47, -80], "600 K": [-341, -283, -144, -126], "900 K": [-334, -324, -244, -154]}}, "conductivity_over_relaxation_time_1e18_per_ohm_m_s": {"300 K": [0.12, 1.1, 9.0, 56], "600 K": [0.62, 1.1, 8.2, 53], "900 K": [2.1, 2.3, 7.3, 50]}, "conductivity_over_relaxation_time_by_axis_1e18_per_ohm_m_s": {"best conducting": {"300 K": [0.16, 1.5, 13, 80], "600 K": [0.84, 1.6, 11, 76], "900 K": [2.8, 3.0, 9.3, 70]}, "second": {"300 K": [0.12, 1.1, 10, 52], "600 K": [0.76, 1.3, 9.8, 50], "900 K": [2.7, 3.0, 9.1, 47]}, "third": {"300 K": [0.07, 0.65, 4.1, 34], "600 K": [0.25, 0.56, 3.7, 33], "900 K": [0.74, 0.93, 3.6, 32]}}, "undoped_seebeck_coefficient_microvolt_per_K": {"300 K": -245, "600 K": -147, "900 K": -125}, "undoped_seebeck_coefficient_with_scattering_by_density_of_states_microvolt_per_K": {"300 K": -371, "600 K": -180, "900 K": -96}, "undoped_seebeck_coefficient_by_axis_microvolt_per_K": {"best conducting": {"300 K": -298, "600 K": -148, "900 K": -89}, "second": {"300 K": -85, "600 K": -85, "900 K": -104}, "third": {"300 K": -522, "600 K": -347, "900 K": -335}}, "undoped_conductivity_over_relaxation_time_1e18_per_ohm_m_s": {"300 K": 0.024, "600 K": 0.59, "900 K": 2.0}, "undoped_conductivity_over_relaxation_time_by_axis_1e18_per_ohm_m_s": {"best conducting": {"300 K": 0.031, "600 K": 0.8, "900 K": 2.7}, "second": {"300 K": 0.029, "600 K": 0.74, "900 K": 2.7}, "third": {"300 K": 0.011, "600 K": 0.22, "900 K": 0.73}}, "undoped_carriers_of_each_sign_per_cm3": {"300 K": 1.5e+17, "600 K": 4.4e+18, "900 K": 1.8e+19}, "fermi_level_above_the_conduction_band_bottom_eV": {"300 K": [-0.06, 0.01, 0.13, 0.38], "600 K": [-0.09, -0.05, 0.1, 0.36], "900 K": [-0.1, -0.08, 0.05, 0.33]}, "conductivity_mass_in_electron_masses": {"300 K": [0.25, 0.26, 0.31, 0.51], "600 K": [0.3, 0.3, 0.34, 0.53], "900 K": [0.37, 0.37, 0.4, 0.57]}, "seebeck_mass_in_electron_masses": {"300 K": [0.52, 0.53, 0.55, 2.0], "600 K": [0.57, 0.58, 0.65, 1.7], "900 K": [0.75, 0.76, 0.84, 1.5]}, "highest_power_factor_over_relaxation_time_1e10_W_per_m_K2_s": {"300 K": 19, "600 K": 48, "900 K": 74}, "doping_at_that_power_factor_per_cm3": {"300 K": 1e+21, "600 K": 1e+21, "900 K": 1e+21}, "seebeck_coefficient_at_that_power_factor_microvolt_per_K": {"300 K": -59, "600 K": -95, "900 K": -122}, "with_a_coefficient_of_at_least_100_microvolt_per_K": {"highest_power_factor_over_relaxation_time_1e10_W_per_m_K2_s": {"300 K": 6.0, "600 K": 43}, "doping_at_that_power_factor_per_cm3": {"300 K": 3e+19, "600 K": 8e+20}, "seebeck_coefficient_at_that_power_factor_microvolt_per_K": {"300 K": -148, "600 K": -100}}, "gap_of_these_bands_eV": 0.24}, "ground_state": {"method": "r²SCAN+rVV10", "program": "dft", "energy_above_hull_meV_per_atom": 76, "magnetic_order": "none"}, "notes_on_the_results": {"notes": ["The undoped crystal's own electrons and holes change the coefficient by 10 μV/K or more up to 10¹⁸ per cm³ at 300 K, up to 10¹⁹ at 600 K and up to 10²⁰ at 900 K, and the second set's often at heavier doping and lower temperature too. Those values hang on the gap, and on giving electrons and holes the same relaxation time. r²SCAN usually makes a gap too narrow. HSE06 gives these bands a gap of 0.42 eV.", "The bands have a gap of 0.24 eV, against a gap of 0.28 eV without spin–orbit coupling.", "The sums count the calculated bands' states within 1.2 eV of the band edges, with BoltzTraP2's limit on the Fermi function's argument (fd._FD_XMAX) set to 60. For the second set, our script finds the mean squared velocity at each energy in bins of 0.005 meV, on up to eight randomly shifted k-meshes.", "BoltzTraP2 interpolated the bands from 2,236 k-points that symmetry leaves distinct, and misses further points near the edges by about 1 meV. The crystal's lattice planes lie up to 12.5 Å apart, so each k-point near a band edge was put on a line of 16 across the zone, at right angles to those planes. As a check, the sums were repeated with lines of half as many, and with a Fourier series that is smoother from one line to the next, and on a coarser mesh of the interpolated bands, each time with other random shifts. That changes the given tables of Seebeck coefficients and conductivities by 2% or less, with a coefficient's size taken as at least 86 μV/K and at most 500.", "The highest power factor is sought among the dopings of 10¹⁷ to 10²¹ per cm³ that give the coefficient the carriers' own sign, and leave the Fermi level within 0.5 eV of the gap. At 300, 600 and 900 K it is still rising at one of those limits. At 300 and 600 K its coefficient is under 100 μV/K in size, so the carriers' own conduction of heat would leave a poor thermoelectric.", "The remaining notes are on the crystal's structure and ground state.", "The crystal's relaxation moved far from the starting structure.", "Another structure of this formula, one from OQMD in space group P3m1, lies 21 meV per atom below the crystal.", "In r²SCAN+rVV10, a gap as narrow as this crystal's is often half the real one, or less."]}, "run_times": {"this_property": ["r²SCAN single point, 2 runs (12 atoms): 12 s (36 k-points) and 26 s (140 k-points) on 4 vCPUs (AMD EPYC).", "r²SCAN single point with band energies (12 atoms, 80 k-points, bands at 148 k-points): 14 s on 16 vCPUs (AMD EPYC).", "r²SCAN single point with band energies, 2 runs (12 atoms, 80 k-points): 22 s (bands at 10 k-points) and 27 s (bands at 21 k-points) on 4 vCPUs (AMD EPYC).", "r²SCAN+SOC single point with band energies, 5 runs (12 atoms, 70 k-points): from 17 s (bands at 44 k-points) to 97 s (bands at 112 k-points) on 16 vCPUs, summing to 4.8 min.", "r²SCAN+SOC single point with band energies, 8 runs (12 atoms, 70 k-points): from 74 s (bands at 219 k-points) to 4.8 min (bands at 218 k-points) on 16 vCPUs (Intel Xeon), summing to 23 min.", "BoltzTraP2, band interpolation and Boltzmann transport, 2 runs (12 atoms, 9 bands, 2,236 irreducible k-points): 95 s to 1.9 min each on 16 vCPUs (AMD EPYC).", "BoltzTraP2, band interpolation and Boltzmann transport, 2 runs (12 atoms, 9 bands): 64 s (1,288 irreducible k-points) and 94 s (2,236 irreducible k-points) on 4 vCPUs (AMD EPYC).", "Together these used 8.8 vCPU-hours."]}}